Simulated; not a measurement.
{"formula": "AuSn4", "space_group": "Ccce", "property": "core-level shift in X-ray photoemission", "of": {"line": "Au 4f", "reference": "gold, in space group 225"}, "method": {"name": "r²SCAN without spin–orbit coupling, with a core electron lifted to the Fermi level on one atom in a supercell of 40 atoms, and the valence electrons relaxed (ΔSCF). Our own script subtracts the reference crystal's result", "program": "VASP 6.6.1", "known_error": "In our tests on 43 lines of metals it missed the measured shifts by 0.3 eV on average, and Pd's and Pt's in intermetallics were about 0.6 too high."}, "notes": ["A positive shift is a higher binding energy than the reference's. The initial-state part is from the level's depth in the ground state, and the screening part is positive where the hole is screened less well than in the reference. Satellites, vibrations and surfaces are left out.", "The level's depth is from the crystal's own cell, and the screening part from two runs of the supercell with the same settings, with the hole and without. There the hole's atom is a species of its own, and the others may have softer PAW files.", "The reference was calculated at its measured structure.", "The remaining notes are on the crystal's structure and ground state.", "r²SCAN puts grey tin, the reference for Sn, about 0.1 eV per atom too far below white tin, the metal (against the real difference in Mehl et al., arXiv:2010.07168). So a metal's formation energy can be about 0.1 eV too high for each Sn atom, as our fit to measured intermetallics also finds, with a wide scatter. That changes its energy above the hull only where elemental Sn is a competing phase."], "structure": {"origin_choice": 2, "cell": {"a": 6.577, "b": 11.854, "c": 6.538}, "sites": [["Au", "4a", 0, 0.25, 0.25], ["Sn", "16i", 0.1647, 0.1194, 0.5852]], "relaxed_in": "r²SCAN", "starting_structure": "a calculated one from the Materials Project"}, "values": {"binding_energy_from_the_fermi_level_eV": 85.07, "binding_energy_shift_eV": 1.07, "initial_state_part_eV": 1.17, "screening_part_eV": -0.09, "counted_from": "the Fermi level", "reference_counted_from": "the Fermi level"}, "ground_state": {"method": "r²SCAN", "program": "our DFT code", "energy_above_hull_meV_per_atom": 85, "magnetic_order": "none"}, "run_times": {"this_property": ["VASP, r²SCAN ground state with its core levels, 2 runs: 14 s (1 atom, 23×23×23 k-mesh) and 6.3 min (10 atoms, 360 k-points) on 16 vCPUs (AMD EPYC).", "VASP, r²SCAN ΔSCF core-level binding energy from a ground state and a core-hole run, 2 runs: 2.1 min (27 atoms, 4×4×4 k-mesh) and 11 min (40 atoms, 32 k-points) on 16 vCPUs (AMD EPYC).", "Together these used 5.3 vCPU-hours.", "Its runs, timed or not, include those on its reference."]}}